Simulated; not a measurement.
{"formula": "Cr2NiRh6", "space_group": "Fmmm", "property": "relaxed structure and formation energy", "method": {"name": "r²SCAN", "program": "dft", "known_error": "On magnetic metals in our tests, it missed measured formation enthalpies by 0.08 eV per atom and volumes by 2% on average. Its competing phases and elements may have used any of our builds. Put on one zero, their energies agreed within 0.13 meV per atom in nine of ten, but about one magnetic run in fifty ended in another state."}, "notes": ["A learned potential took the relaxation's first steps, and DFT finished it. No distortion of lower symmetry was looked for, except any that an order of spins or orbitals brings, so the crystal may be unstable against one.", "The hull is built from a list of measured and predicted phases of these elements, in the same method. Most of those were relaxed by a learned potential and then loosely by DFT, which in a few left the potential's cell as it was.", "In our tests the cohesive energies of 22 transition metals missed by 0.4 eV per atom on average, and a compound carries its elements' errors in proportion.", "The states at the Fermi level are averaged over about 0.1 eV.", "A label such as Rh1 counts that element's sites, in the structure's order.", "The formation energy is relative to antiferromagnetic bcc Cr, ferromagnetic fcc Ni and fcc Rh.", "Our list of phases has no other structure of this formula, so none was compared.", "r²SCAN puts the magnetic metals Cr, Fe and Co too low in energy beside many of their compounds, so one that has been made can seem unstable, most of all where that element is among its competing phases. In our tests, the formation energies of CoSb, Co₂P, Zr₂Co, HfCo₂, FeGe, FeSi and Cr₃Si lay about 0.1 to 0.2 eV per atom above measured ones, but those of Pt's alloys with Cr or Fe (CrPt₃, FePt, FePt₃ and Fe₃Pt) lay about as far below.", "r²SCAN can give a metal moments that are too large, or that the real one lacks, and can choose the wrong order."], "values": {"formation_energy_eV_per_atom": -0.075, "energy_above_hull_meV_per_atom": 62, "cohesive_energy_eV_per_atom": 4.99, "band_gap_eV": 0.0, "states_at_fermi_level_per_eV_per_atom": 0.91, "unenhanced_sommerfeld_coefficient_mJ_per_K2_per_mol_of_atoms": 2.15, "density_g_per_cm3": 10.87, "volume_Å3_per_atom": 13.24, "magnetic_order": "ferrimagnetic", "kind_of_order_is_decided_in_this_method": true, "net_moment_μB_per_formula_unit": 1.95, "dimensions_of_bonding": 3, "is_polar": false, "nearest_neighbours_Å": {"Cr–Rh": 2.56, "Ni–Rh": 2.61}, "neighbours": {"Cr": "8 Rh (2 at 2.56, 4 at 2.59 and 2 at 2.65 Å), 2 Ni at 2.62 Å and 2 Cr at 2.81 Å [cuboctahedron]", "Ni": "8 Rh (4 at 2.61 and 4 at 2.62 Å) and 4 Cr at 2.62 Å [cuboctahedron]", "Rh1": "2 Cr at 2.56 Å, 2 Ni at 2.62 Å and 8 Rh (6 at 2.69 and 2 at 2.73 Å) [cuboctahedron]", "Rh2": "3 Cr (2 at 2.59 and 1 at 2.65 Å), 1 Ni at 2.61 Å and 8 Rh at 2.66 to 2.75 Å [cuboctahedron]"}, "shortest_distances_of_other_pairs_Å": {"Ni–Ni": 3.79}, "lowest_mixture_of_other_formulas": [{"formula": "CrRh3", "space_group": "Pm-3m", "share_of_atoms": 0.889, "formation_energy_eV_per_atom": -0.155, "structure_is_from": "the Materials Project"}, {"formula": "Ni", "share_of_atoms": 0.111}], "energy_above_that_mixture_meV_per_atom": 62}, "structure": {"cell": {"a": 3.786, "b": 11.061, "c": 11.38}, "sites": [["Cr", "8i", 0, 0, 0.3413], ["Ni", "4a", 0, 0, 0], ["Rh", "8h", 0, 0.3362, 0], ["Rh", "16m", 0, 0.1598, 0.1682]], "relaxed_in": "r²SCAN", "before_relaxation": {"source": "a calculated one from the Alexandria database", "space_group": "Fmmm", "cell": {"a": 3.825, "b": 11.021, "c": 11.463}, "sites": [["Cr", "8i", 0, 0, 0.3385], ["Ni", "4a", 0, 0, 0], ["Rh", "8h", 0, 0.3386, 0], ["Rh", "16m", 0, 0.1566, 0.1685]]}}, "run_times": {"relaxation_and_ground_state": ["The learned potential PET-OMat, first guess at the structure, which DFT may not use (9 atoms): 8 s on 4 vCPUs (Intel Xeon).", "r²SCAN single point, 2 runs (9 atoms, spin-polarised): 18 s (81 k-points) and 41 s (324 k-points, light settings) on 4 vCPUs (AMD EPYC).", "r²SCAN relaxation, 3 runs: from 12 s (9 atoms, 375 k-points, 7 steps) to 36 s (18 atoms, 180 k-points, spin-polarised, 6 steps) on 16 vCPUs (AMD EPYC), summing to 69 s.", "r²SCAN single point, 5 runs (9 atoms, light settings): from 7 s (324 k-points) to 25 s (324 k-points, spin-polarised) on 4 vCPUs, summing to 67 s.", "r²SCAN single point, 12 runs (spin-polarised): from 11 s (18 atoms, 160 k-points, light settings) to 43 s (18 atoms, 180 k-points, light settings) on 16 vCPUs, summing to 4.4 min.", "r²SCAN single point with band energies (9 atoms, 900 k-points, bands at 305 k-points, spin-polarised): 30 s on 16 vCPUs (AMD EPYC).", "Together these used 1.8 vCPU-hours."]}}